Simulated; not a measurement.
{"formula": "RbSc(SeO3)2", "space_group": "P6_3mc", "property": "relaxed structure and ground state", "method": {"name": "r²SCAN+D4", "program": "dft", "in_general": "The crystal is relaxed with density functional theory in a plane-wave PAW code, using r²SCAN+D4, with spin. That is r²SCAN, a meta-GGA functional, with the D4 correction for dispersion forces. DFT starts from a learned potential's guess (PET-MAD or PET-OMat) where that lies near the starting structure, and from the starting structure too where the guess goes far. A few collinear magnetic orders are tried wherever a moment survives, and the relaxation keeps the starting symmetry unless such an order lowers it. All this is at 0 K, for perfectly ordered crystals, without zero-point energy, spin–orbit coupling or a Hubbard U. D4 adds an attraction between pairs of atoms, whose strength goes by their elements, their numbers of neighbours and their estimated charges, and a term for triples. For many elements the pairs' strength can change abruptly with the number of neighbours, which put steps of up to 40 meV per atom in the energies of their measured crystals as we scaled the cells. Such steps turned up with Be, Na, Mg, K, Ca, Cr, Mn, Fe, Co, Ni, Rb, Sr, Tc, Ru, Pd, In, Sn, Cs, Ba, Eu, Re, Os, Tl and Pb, though seldom with some of them. Smaller ones, of up to about 7 meV per atom, also turned up with some of the other elements, most often Mo and W."}, "notes": ["The dispersion term of r²SCAN+D4 can change abruptly with an atom's number of neighbours. As we scaled measured crystals' cells, this put steps of up to 11 meV per atom in the energies of some with Rb. We didn't check this crystal or its elements' references for such a step. One could make its cell and energy wrong."], "structure": {"cell": {"a": 5.614, "c": 12.01}, "sites": [["Rb", "2b", "1/3", "2/3", 0], ["Sc", "2b", "1/3", "2/3", 0.3111], ["Se", "2a", 0, 0, 0.3464], ["Se", "2b", "1/3", "2/3", 0.6515], ["O", "6c", 0.1558, 0.8442, 0.4122], ["O", "6c", 0.4903, 0.5097, 0.7124]], "relaxed_in": "r²SCAN+D4", "starting_structure": "a measured one from the Crystallography Open Database", "before_relaxation": {"space_group": "P6_3mc", "cell": {"a": 5.593, "c": 12.233}, "sites": [["Rb", "2b", "1/3", "2/3", 0], ["Sc", "2b", "1/3", "2/3", 0.31], ["Se", "2a", 0, 0, 0.346], ["Se", "2b", "1/3", "2/3", 0.6551], ["O", "6c", 0.1559, 0.8441, 0.4097], ["O", "6c", 0.4894, 0.5106, 0.7129]]}}, "values": {"volume_Å3_per_atom": 16.39, "density_g_per_cm3": 3.89, "formation_energy_eV_per_atom": -1.919, "band_gap_eV": 4.7, "least_direct_gap_eV": 4.7, "magnetic_order": "none"}, "measured": ["Measured at 298 K: a = 5.593 Å and c = 12.233 Å (Song and Ok, Inorganic Chemistry, 2015; COD 4342920). The relaxed volume is 1.1% smaller. In the measured cell, the relaxed fractional coordinates put every atom within 0.05 Å of its measured place."], "notes_on_the_results": {"notes": ["Relaxed RbSc(SeO₃)₂: space group P6_3mc, 20 atoms in the primitive cell, 16.39 Å³ per atom, 3.89 g/cm³", "Neighbours: Rb has 9 O (6 at 3.00 and 3 at 3.07 Å). Sc has 6 O (3 at 2.08 and 3 at 2.11 Å) [ScO₆ octahedron]. Se1 has 3 O at 1.71 Å [SeO₃ trigonal pyramid]. Se2 has 3 O at 1.69 Å [SeO₃ trigonal pyramid]. O1 has 1 Se at 1.71 Å, 1 Sc at 2.11 Å (Se–O–Sc 117°) and 2 Rb at 3.00 Å. O2 has 1 Se at 1.69 Å, 1 Sc at 2.08 Å (Se–O–Sc 171°) and 1 Rb at 3.07 Å. The shortest Rb–Sc distance is 3.74 Å.", "Formation energy: −1.919 eV per atom, from bcc Rb (space group Im-3m), hcp Sc (space group P6_3/mmc, ferromagnetic in r²SCAN+D4, unlike the real metal; the moments lower it by about 40 meV per atom), trigonal Se (space group P3_121) and O₂ molecules.", "Magnetism: no moments survive from a start with parallel spins.", "Band gap (r²SCAN+D4): 4.70 eV, direct, at Γ. The valence bands are as high at a point near k = (0.08, 0.04, 0), to within 0.01 eV. Here k is in the reciprocal axes of the conventional cell."]}, "run_times": {"this_calculation": ["r²SCAN+D4 single point, 2 runs (20 atoms): 13 s (147 k-points) and 26 s (32 k-points, spin-polarised) on 4 vCPUs (Intel Xeon).", "r²SCAN+D4 relaxation (20 atoms, 32 k-points, 6 steps): 19 s on 4 vCPUs (Intel Xeon).", "r²SCAN+D4 single point with band energies (20 atoms, 32 k-points, bands at 37 k-points): 15 s on 16 vCPUs (AMD EPYC).", "r²SCAN+D4 single point with band energies (20 atoms, 32 k-points, bands at 13 k-points): 14 s on 4 vCPUs (Intel Xeon).", "Together these used 8.8 vCPU-minutes."]}}